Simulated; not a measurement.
{"formula": "CuAuTeSe3", "space_group": "P2_1/m", "property": "Seebeck coefficient against doping and temperature", "of": {"carriers": "electrons"}, "method": {"name": "Boltzmann equation at a constant relaxation time, on r²SCAN's bands with spin–orbit coupling", "program": "The DFT code and BoltzTraP2 26.3.1", "known_error": "In our tests on six undoped semimetals at 300 K, it had the wrong sign in four, and missed the measured coefficients by 9 to 177 μV/K. In later tests with the DFT code on ScAs and WSi₂, whose bands overlap by over 1 eV, it had the right signs, and missed their small coefficients by up to 7 μV/K. In our tests on 18 doped crystals with gaps under 1 eV in r²SCAN, it missed 76 measured coefficients by 24 μV/K in the median, and nine in ten by under 100. Our checks add no k-points between the lines that a note describes, so a value can occasionally be off by several times what they show, above all where many bands cross near an edge, as in a supercell."}, "notes": ["Each mass is that of one parabolic band with as many electrons and the same conductivity or Seebeck coefficient. Those are of the electrons alone, and count the undoped crystal's own among them.", "The values without an axis are for grains of all orientations side by side. In so low a symmetry the axes are the conductivity's principal ones, which are found anew at each doping and temperature.", "While one sign of carrier conducts, the coefficient depends on how the relaxation time changes with energy, and not on its length. The second set of values has scattering in proportion to the density of states, which in doped crystals missed measurements by more, nearly always falling short, and sometimes had the wrong sign.", "Doping only moves the Fermi level in the static crystal's bands, which is crude at 10²¹ per cm³. Phonon drag and polarons are left out, and whether the crystal can be so doped or so heated isn't calculated.", "The remaining notes are on the crystal's structure and ground state.", "The ground state's two gaps alone don't show whether spin–orbit coupling has inverted the bands.", "r²SCAN puts Cu's and Ag's filled d levels too high, so such a compound's gap is typically 0.6 to 1.1 eV too narrow, and can close."], "caution": "Some of these results are doubtful; see the notes after them.", "values": {"net_doping_per_cm3": [1e+18, 1e+19, 1e+20, 1e+21], "seebeck_coefficient_microvolt_per_K": {"300 K": [-21, -144, -79, -28], "600 K": [-17, -51, -125, -53], "900 K": [-23, -37, -118, -75]}, "seebeck_coefficient_with_scattering_by_density_of_states_microvolt_per_K": {"300 K": [-32, -121, -52, 15], "600 K": [-47, -66, -83, 20], "900 K": [-58, -63, -79, 14]}, "seebeck_coefficient_by_axis_microvolt_per_K": {"best conducting": {"300 K": [-216, -212, -77, -28], "600 K": [-156, -175, -134, -52], "900 K": [-134, -141, -155, -73]}, "second": {"300 K": [55, -85, -78, -37], "600 K": [32, 10, -111, -74], "900 K": [29, 17, -77, -104]}, "third": {"300 K": [195, 37, -92, -16], "600 K": [154, 127, -112, -33], "900 K": [117, 104, -46, -54]}}, "conductivity_over_relaxation_time_1e18_per_ohm_m_s": {"300 K": [0.61, 0.84, 5.8, 39], "600 K": [2.4, 2.4, 5.8, 37], "900 K": [4.8, 4.9, 6.8, 33]}, "conductivity_over_relaxation_time_by_axis_1e18_per_ohm_m_s": {"best conducting": {"300 K": [0.74, 1.5, 11, 73], "600 K": [3.0, 3.5, 11, 68], "900 K": [6.6, 6.9, 12, 62]}, "second": {"300 K": [0.63, 0.69, 4.3, 24], "600 K": [2.3, 2.2, 4.2, 22], "900 K": [4.3, 4.2, 5.0, 20]}, "third": {"300 K": [0.45, 0.34, 1.8, 22], "600 K": [1.8, 1.6, 2.1, 20], "900 K": [3.6, 3.5, 3.3, 18]}}, "undoped_seebeck_coefficient_microvolt_per_K": {"300 K": 1, "600 K": -13, "900 K": -22}, "undoped_seebeck_coefficient_with_scattering_by_density_of_states_microvolt_per_K": {"300 K": -16, "600 K": -45, "900 K": -58}, "undoped_seebeck_coefficient_by_axis_microvolt_per_K": {"best conducting": {"300 K": null, "600 K": -152, "900 K": -133}, "second": {"300 K": null, "600 K": 32, "900 K": 30}, "third": {"300 K": 204, "600 K": 156, "900 K": 118}}, "undoped_conductivity_over_relaxation_time_1e18_per_ohm_m_s": {"300 K": 0.6, "600 K": 2.4, "900 K": 4.8}, "undoped_conductivity_over_relaxation_time_by_axis_1e18_per_ohm_m_s": {"best conducting": {"300 K": 0.7, "600 K": 3.0, "900 K": 6.5}, "second": {"300 K": 0.64, "600 K": 2.3, "900 K": 4.3}, "third": {"300 K": 0.48, "600 K": 1.8, "900 K": 3.6}}, "undoped_carriers_of_each_sign_per_cm3": {"300 K": 4.9e+18, "600 K": 2.2e+19, "900 K": 5.4e+19}, "fermi_level_above_the_conduction_band_bottom_eV": {"300 K": [-0.02, 0.0, 0.12, 0.45], "600 K": [-0.02, 0.0, 0.1, 0.43], "900 K": [0.0, 0.0, 0.08, 0.4]}, "conductivity_mass_in_electron_masses": {"300 K": [0.46, 0.46, 0.48, 0.72], "600 K": [0.49, 0.49, 0.51, 0.77], "900 K": [0.54, 0.54, 0.56, 0.84]}, "seebeck_mass_in_electron_masses": {"300 K": [0.63, 0.63, 0.59, 0.93], "600 K": [0.6, 0.6, 0.6, 0.9], "900 K": [0.63, 0.63, 0.64, 0.87]}, "highest_power_factor_over_relaxation_time_1e10_W_per_m_K2_s": {"300 K": 4.1, "600 K": 11, "900 K": 20}, "doping_at_that_power_factor_per_cm3": {"300 K": 5e+19, "600 K": 7e+20, "900 K": 6e+20}, "seebeck_coefficient_at_that_power_factor_microvolt_per_K": {"300 K": -121, "600 K": -60, "900 K": -91}, "with_a_coefficient_of_at_least_100_microvolt_per_K": {"highest_power_factor_over_relaxation_time_1e10_W_per_m_K2_s": {"600 K": 9.9, "900 K": 20}, "doping_at_that_power_factor_per_cm3": {"600 K": 2e+20, "900 K": 5e+20}, "seebeck_coefficient_at_that_power_factor_microvolt_per_K": {"600 K": -102, "900 K": -101}}, "gap_of_these_bands_eV": 0.05}, "structure": {"cell": {"a": 4.752, "b": 7.524, "c": 8.282, "beta": 96.91}, "sites": [["Cu", "2e", 0.4282, 0.25, 0.3453], ["Au", "2a", 0, 0, 0], ["Te", "2e", 0.6301, 0.25, 0.069], ["Se", "2e", 0.5705, 0.25, 0.6304], ["Se", "4f", 0.106, 0.5036, 0.3043]], "relaxed_in": "r²SCAN", "starting_structure": "a calculated one, made by putting other elements into a structure from the Materials Project or the Crystallography Open Database and relaxing it with the learned potential PET-OMat"}, "ground_state": {"method": "r²SCAN", "program": "dft", "energy_above_hull_meV_per_atom": 45, "magnetic_order": "none"}, "notes_on_the_results": {"notes": ["The undoped crystal's own electrons and holes change the coefficient by 10 μV/K or more up to 10¹⁹ per cm³ at 300 K, up to 10²⁰ at 600 K and up to 10²⁰ at 900 K, and the second set's often at heavier doping and lower temperature too. Those values hang on the gap, and on giving electrons and holes the same relaxation time. r²SCAN usually makes a gap too narrow. HSE06 gives these bands a gap of 0.37 eV.", "The bands have a gap of 0.05 eV, against a gap or overlap of under 0.05 eV without spin–orbit coupling. A narrow gap or an overlap can change much with the method, and these results with it.", "Within 0.3 eV of their bottom, the conduction bands have minima at Γ (one valley).", "The sums count the calculated bands' states within 1.2 eV of the band edges, with BoltzTraP2's limit on the Fermi function's argument (fd._FD_XMAX) set to 60. For the second set, our script finds the mean squared velocity at each energy in bins of 0.005 meV, on up to eight randomly shifted k-meshes.", "BoltzTraP2 interpolated the bands from 1,921 k-points that symmetry leaves distinct, and misses further points near the edges by about 1 meV. The crystal's lattice planes lie up to 8.2 Å apart, so each k-point near a band edge was put on a line of 16 across the zone, at right angles to those planes. As a check, the sums were repeated with lines of half as many, and with a Fourier series that is smoother from one line to the next, and on a coarser mesh of the interpolated bands, each time with other random shifts. That changes the given tables of Seebeck coefficients and conductivities by 3% or less, with a coefficient's size taken as at least 86 μV/K and at most 500. Any that it changes by over 5%, or doesn't give, is null, as is an axis's coefficient wherever its conductivity is. So is any mass or power factor that rests on one, or itself changes by over 10%, or whose best doping isn't settled.", "If the real crystal has a gap, even HSE06 may leave it too narrow or closed, since the structure was relaxed without one, which can move the bonds that set it.", "The undoped values hang on the gap, and the coefficient above all on the assumption that electrons and holes have the same relaxation time. At 300 K the two sets disagree even in its sign, so the bands alone don't settle it.", "The highest power factor is sought among the dopings of 10¹⁷ to 10²¹ per cm³ that give the coefficient the carriers' own sign, and leave the Fermi level within 0.5 eV of the gap. At 600 and 900 K its coefficient is under 100 μV/K in size, so the carriers' own conduction of heat would leave a poor thermoelectric."]}, "run_times": {"this_property": ["r²SCAN+SOC single point with band energies, 3 runs (12 atoms, 168 k-points): from 55 s (bands at 154 k-points) to 2.9 min (bands at 128 k-points) on 16 vCPUs, summing to 5.4 min.", "r²SCAN+SOC single point with band energies, 9 runs (12 atoms, 168 k-points): from 2.0 min to 6.2 min (both of those: bands at 182 k-points) on 16 vCPUs (Intel Xeon), summing to 34 min.", "BoltzTraP2, band interpolation and Boltzmann transport, 4 runs (12 atoms, 9 bands): from 10 s (965 irreducible k-points) to 38 s (1,921 irreducible k-points) on 4 vCPUs, summing to 90 s.", "BoltzTraP2, band interpolation and search for valleys (12 atoms, 9 bands, 292 irreducible k-points): 2 s on 4 vCPUs (Intel Xeon).", "Together these used 10 vCPU-hours."]}}